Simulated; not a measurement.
{"formula": "MnFeZn", "space_group": "I4mm", "property": "electric field gradients and quadrupole couplings", "method": {"name": "r²SCAN", "program": "dft", "known_error": "In our tests on 74 crystals, none a known magnet or with a U, 83 quadrupole couplings lay typically 10% from the measured ones, but small ones can be far off, and in four salts with nearly degenerate d orbitals Fe's Mössbauer splittings were mostly 1.6 to 3 times too large."}, "notes": ["The gradients are for atoms at rest. Vzz is the tensor's principal value of largest size. A coupling is the size of eQVzz/h, for the isotope's tabulated quadrupole moment Q (Stone, IAEA, INDC(NDS)-0833, 2021).", "The gradients are those of the magnetic state, whose order, uneven filling of the orbitals or slight distortion can give a site a gradient or an asymmetry that the structure's symmetry forbids. Where it makes a site's atoms differ, the largest is given. An NQR line leaves out the hyperfine field of that order, which would split it.", "The remaining notes are on the crystal's structure and ground state.", "r²SCAN puts the magnetic metals Cr, Fe and Co too low in energy beside many of their compounds, so one that has been made can seem unstable, most of all where that element is among its competing phases.", "r²SCAN can give a metal moments that are too large, or that the real one lacks, and can choose the wrong order.", "r²SCAN's large moments on Mn made several metals' volumes over 5% too large in our tests."], "caution": "Some of these results are doubtful; see the notes after them.", "structure": {"cell": {"a": 2.602, "c": 11.803}, "sites": [["Mn", "2a", 0, 0, 0], ["Fe", "2a", 0, 0, 0.3354], ["Zn", "2a", 0, 0, 0.6722]], "relaxed_in": "r²SCAN", "starting_structure": "a calculated one from the Alexandria database"}, "values": {"sites": {"Mn": {"Vzz_1e21_V_per_m2": -1.42, "asymmetry": 0.0, "Vzz_axis": "along c", "isotope": "55Mn", "quadrupole_coupling_size_MHz": 11.3, "highest_NQR_line_MHz": 3.4}, "Fe": {"Vzz_1e21_V_per_m2": 0.43, "asymmetry": 0.0}, "Zn": {"Vzz_1e21_V_per_m2": -4.48, "asymmetry": 0.0, "isotope": "67Zn", "quadrupole_coupling_size_MHz": 13.2, "highest_NQR_line_MHz": 3.96}}}, "ground_state": {"method": "r²SCAN", "program": "dft", "energy_above_hull_meV_per_atom": 79, "magnetic_order": "ferromagnetic"}, "notes_on_the_results": {"notes": ["By Löwdin's projections, Mn's d orbitals hold 5.78 electrons, and dxy + dx²−y² − (dxz + dyz)/2 − dz² is −0.10, with z along the axis of Vzz. These counts move charge from anions to cations, so they compare only between sites with like neighbours, and to about 0.03 electron. A positive imbalance makes Vzz more positive, but uneven p orbitals, which aren't counted, often outweigh it.", "At Fe and Zn, a coarser mesh of k-points may change the gradient by up to a quarter, or by 0.04 × 10²¹ V/m² where it is small."]}, "run_times": {"this_property": ["r²SCAN single point with electric field gradients, 2 runs (3 atoms, spin-polarised): 45 s (11,979 k-points) and 2.1 min (30,375 k-points) on 16 vCPUs (Intel Xeon).", "r²SCAN single point (3 atoms, 5,400 k-points, spin-polarised): 2.1 min on 4 vCPUs (Intel Xeon).", "Together these used 54 vCPU-minutes."]}}